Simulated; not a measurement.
{"material": "amorphous Sn₅₂Ga₂₉Mg₁₉ oxide", "nominal_atomic_percent": {"Ga": 10.88, "Mg": 7.13, "O": 62.48, "Sn": 19.51}, "how_its_cells_were_made": "The learned potential PET-MAD-S 1.6 cooled 6 melts of about 99 atoms (starting temperature 3200 to 3800 K) at 71 to 83 K/ps, with its pressure corrected to DFT's, to 45% of their starting temperature, and then to 300 K in a few ps. VASP, in r²SCAN+rVV10 without spin, then relaxed each glass's atoms and volume at 0 K. Springs kept the hot anions from pairing. So fast a quench leaves more disorder than a real glass has, and the composition may really crystallise or unmix.", "cell": "Number 2 of 6. One cell's values scatter about the glass's.", "atoms_in_the_cell": {"Ga": 12, "Mg": 7, "O": 65, "Sn": 20}, "structure": {"method": "A learned potential's quench, last relaxed in r²SCAN+rVV10 by our DFT code.", "cubic_cell_side_angstrom": 10.879, "positions_angstrom": {"Ga": [[9.37, 9.99, 8.4], [6.96, 8.42, 9.7], [4.71, 0.39, 1.91], [4.7, 6.91, 6.44], [9.28, 3.37, 0.11], [4.45, 1.22, 5.53], [7.27, 5.68, 8.29], [3.06, 10.66, 8.33], [3.02, 2.29, 10.72], [10.84, 5.28, 7.87], [1.31, 5.15, 10.85], [7.4, 1.4, 0.93]], "Mg": [[0.67, 7.07, 4.89], [10.04, 2.17, 4.65], [8.71, 8.15, 5.9], [5.67, 4.29, 6.34], [4.6, 9.74, 10.48], [5.6, 1.66, 9.52], [9.29, 6.43, 10.45]], "O": [[8.08, 9.44, 7.16], [1.96, 8.81, 4.62], [0.91, 3.72, 7.25], [2.6, 9.1, 7.24], [0.68, 2.68, 3.32], [4.09, 5.47, 5.28], [3.78, 0.85, 9.67], [6.88, 4.58, 4.69], [2.83, 2.35, 5.28], [5.77, 5.61, 9.6], [6.9, 3.2, 1.76], [5.52, 9.38, 2.91], [4.59, 3.39, 10.37], [9.04, 0.57, 4.05], [10.18, 8.96, 2.46], [9.75, 0.94, 8.28], [3.93, 3.95, 7.49], [0.74, 0.59, 5.06], [7.29, 2.57, 10.12], [3.66, 6.71, 7.93], [1.31, 1.37, 10.5], [8.28, 9.79, 9.89], [4.33, 0.25, 7.05], [6.98, 3.91, 7.79], [6.12, 1.16, 2.95], [0.02, 9.04, 7.98], [8.19, 4.9, 10.83], [10.86, 6.54, 2.89], [6.36, 6.25, 6.78], [2.07, 3.71, 9.8], [3.97, 7.31, 3.05], [2.08, 4.95, 1.75], [2.63, 6.34, 10.17], [9.03, 2.83, 6.25], [9.34, 6.56, 4.96], [6.2, 0.0, 5.28], [4.18, 3.51, 3.22], [3.26, 1.67, 1.61], [9.56, 3.98, 3.87], [9.92, 3.36, 9.16], [8.05, 7.13, 9.09], [0.18, 6.15, 9.53], [8.01, 8.7, 4.13], [6.77, 1.01, 8.05], [5.59, 9.24, 8.75], [2.61, 9.31, 9.75], [5.76, 0.58, 0.37], [1.56, 0.69, 7.68], [3.51, 9.92, 1.29], [0.08, 9.65, 10.71], [5.04, 5.57, 1.47], [1.16, 0.09, 2.43], [1.69, 5.17, 4.42], [3.72, 0.26, 3.99], [7.83, 10.51, 1.72], [10.65, 4.46, 0.85], [1.09, 6.5, 6.96], [9.22, 1.74, 0.88], [8.72, 7.68, 0.91], [10.48, 8.96, 5.32], [7.21, 6.42, 2.75], [9.1, 5.47, 7.33], [5.61, 2.57, 5.45], [4.96, 8.56, 5.74], [5.82, 8.32, 0.25]], "Sn": [[3.55, 5.35, 3.07], [8.66, 4.72, 5.49], [1.01, 9.93, 6.4], [3.87, 5.04, 9.18], [0.32, 4.58, 2.83], [6.29, 4.38, 0.27], [8.23, 2.39, 8.1], [0.58, 2.11, 8.7], [9.26, 9.6, 0.76], [10.64, 10.28, 3.76], [2.54, 4.21, 6.04], [3.87, 9.05, 4.15], [6.1, 3.12, 3.59], [1.73, 10.44, 0.51], [6.19, 10.2, 7.11], [8.98, 7.28, 2.97], [7.26, 10.46, 3.68], [5.76, 7.45, 1.98], [2.25, 1.58, 3.43], [1.89, 7.65, 8.57]]}}, "density": {"method": "The volume that VASP's r²SCAN+rVV10 gave after the learned potential's quench.", "known_error": "It was 4% from the measured density (root mean square) in 45 oxide glasses and dense films.", "g_per_cm3": 5.7}, "thermal_conductivity": {"method": "Calculated by the harmonic theory of Allen and Feldman, in r²SCAN+rVV10 without spin, by our plane-wave PAW DFT code. That relaxed the cell's atoms again at its volume, to 0.003 eV/Å, and found its force constants by perturbation theory, at 500 eV and Γ. They were interpolated to 4×4×4 wavevectors, with the long-ranged forces of the Born charges. A mode's diffusivity sums its couplings to the others by the heat flux, and we gave that sum's delta function a Gaussian's standard deviation of 1.1 meV, which is four spacings of the lower half of the modes. The modes have Bose–Einstein statistics, and the structure is frozen at every temperature. Anharmonicity, the long free paths of sound waves, any electrons' heat and a film's interfaces are left out.", "known_error": "It usually reads low, and it failed its check on films. For about 55 bulk oxide glasses at room temperature, it gave a median 0.8 of the measured value, and 0.65 to 1.1 for eight in ten. About a quarter of those were measured as diffusivities, which we multiplied by our own heat capacities. For 19 oxide and nitride films the median was 0.8 too, but that range was 0.5 to 1.6, and it predicted the changes between one laboratory's films no better than assuming none. In–Zn and In–Ga–Zn oxides read 0.45 to 0.75, and no oxide of Hf or Zr could be checked. Other temperatures are nearly unchecked, and the cold values can be much lower still, as Si₃N₄'s was at 100 K.", "at_300_k_w_per_m_k": 0.866, "along_x_y_and_z_at_300_k_w_per_m_k": [0.87, 0.836, 0.893], "by_temperature_w_per_m_k": {"100 K": 0.463, "150 K": 0.623, "200 K": 0.734, "250 K": 0.812, "300 K": 0.866, "400 K": 0.933, "500 K": 0.97, "600 K": 0.992}}, "dielectric_response": {"method": "Perturbation theory in r²SCAN+rVV10 by our DFT code, on a shifted 2×2×2 mesh, with the ions' part from the harmonic modes at Γ. One soft mode can dominate that part in a cell.", "known_error": "These weren't themselves checked against measurements. In 356 oxide cells both constants were a median 2% above those of a method in VASP, whose static constant erred by about 25% against measured oxides. That one was 1.6 to 1.8 times too high for five of nine films with much La or Zr, and only 0.4 to 0.6 of the four highest measured constants, those of Nb₂O₅, SrTa₂O₆, LaLuO₃ and a bismuth borate.", "electronic_dielectric_constant": 3.9, "static_dielectric_constant": 17.6, "mean_born_charges_e": {"Ga": 3.0, "Mg": 2.11, "O": -2.01, "Sn": 4.0}}, "run_times": ["r²SCAN+rVV10 relaxation, perturbation theory with a field and Allen–Feldman sums in our DFT code (104 atoms): 618 s on 16 vCPUs (AMD EPYC)."]}